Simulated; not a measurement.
{"formula": "Sr2Fe(BO3)2", "space_group": "C2/m", "property": "orbital make-up of the electronic states", "method": {"name": "r²SCAN+U (U = 2.5 eV on Fe), with Löwdin's projections of the states", "program": "our DFT code", "known_error": "In our tests on eleven compounds of Cr to Ni, VASP's U, which acts on other orbitals than our DFT code's, gave the d states 1 to 9 points more of the valence edge, in one made the lowest empty state another band's, and moved the d states' centre up by up to 0.4 eV and the anion's p down by up to 0.6 in the five where those were compared, while another choice of orbitals often changes a share by 10 to 60% of itself."}, "notes": ["Our DFT code projects the states on free atoms' orbitals, made orthogonal by Löwdin's method, and our own script averages over energy, so counts and shares are approximate.", "A shell's centre is the mean energy of the middle 80% of its filled states, over all its element's atoms, and its marks are the means around their 10% and 90% points. Its count includes its share of the bonds, so a formally empty shell has one too.", "What a shell has below the lowest energy that is counted, as in the 2s bands of N, O and F, is left out, so its count can be short.", "Energies are from the valence-band top, and states are counted down to −12 eV. A shell may have gaps between its marks, so its centre is a mean and needn't be a level. Weight in a distant band can pull a mark far out, and the centre too.", "The U lowers the filled states of the shell that it acts on and raises the empty ones, so these figures depend on its size.", "The shares of the highest filled and the lowest empty state are means over any states that are degenerate with them. Those within 0.3 eV can differ, since a flatter band nearby can outweigh that state.", "The rest of the states lies in shells that aren't named, such as most elements' outer s, or in no orbital, as between the atoms. Most metals' empty p shells aren't projected on, so their neighbours' counts and shares take in part of that weight.", "The empty d shell of Sr is projected on for the shares, and not for the counts.", "The d shell of Sr is wide enough to take in part of the neighbours' states, so its weight in the filled states can be too high.", "The remaining notes are on the crystal's structure and ground state.", "In our tests on oxides, the gap in r²SCAN with a U missed measured ones by 0.5 eV on average, and was about as often too wide as too narrow.", "r²SCAN+U can choose the wrong magnetic order, or give one to a crystal that really has none."], "caution": "The crystal's structure or ground state is in some doubt; see the notes after the results.", "structure": {"cell": {"a": 9.216, "b": 5.114, "c": 6.188, "beta": 118.74}, "sites": [["Sr", "4i", 0.2085, 0, 0.69], ["Fe", "2a", 0, 0, 0], ["B", "4i", 0.4449, 0, 0.2406], ["O", "4i", 0.2786, 0, 0.161], ["O", "8j", 0.0319, 0.2678, 0.2785]], "relaxed_in": "r²SCAN+U (U = 2.5 eV on Fe)", "starting_structure": "a calculated one from the Alexandria database"}, "values": {"filled_shells": {"Fe 3d": {"electrons_per_atom": 6.2, "centre_eV": -3.44, "lower_mark_eV": -6.3, "upper_mark_eV": -0.4}, "B 2p": {"electrons_per_atom": 1.0, "centre_eV": -5.88, "lower_mark_eV": -6.9, "upper_mark_eV": -4.1}, "O 2p": {"electrons_per_atom": 5.1, "centre_eV": -4.17, "lower_mark_eV": -7.1, "upper_mark_eV": -2.1}}, "shares_within_0.3_eV_of_the_valence_band_top_percent": {"Fe 3d": 84, "O 2p": 14, "Sr 4d": 1, "the rest": 1}, "shares_within_0.3_eV_of_the_conduction_band_bottom_percent": {"Fe 3d": 86, "Sr 4d": 5, "O 2p": 4, "B 2p": 2, "the rest": 4}, "shares_of_the_highest_filled_state_percent": {"Fe 3d": 80, "O 2p": 19, "Sr 4d": 1}, "shares_of_the_lowest_empty_state_percent": {"Fe 3d": 61, "Sr 4d": 12, "O 2p": 4, "B 2p": 1, "the rest": 22}}, "ground_state": {"method": "r²SCAN+U", "program": "our DFT code", "energy_above_hull_meV_per_atom": 0, "magnetic_order": "antiferromagnetic"}, "notes_on_the_results": {"notes": ["The remaining notes are on the crystal's structure and ground state.", "The lowest calculated mixture of competing phases rests on the fitted energy of Fe, with which that metal's compounds are usually off by 0.1 eV for each of its atoms, and seldom by over 0.3. Alloys and other metal-rich compounds of Fe are left out in r²SCAN+U, and one of them might lower the mixture.", "The electrons with a U may settle in several states, and this is the lowest that a search found in this cell."]}, "run_times": {"this_property": ["Our DFT code, r²SCAN+U single point with density of states, 2 runs (22 atoms, 80 k-points, 693-point k-mesh for the density of states, spin-polarised): 2.1 to 2.5 min each on 16 vCPUs (AMD EPYC).", "Of these, the runs added for the analysis of the shells (methods run: r²SCAN+U) used 39 vCPU-minutes.", "Of these, the runs added for the analysis of the band edges (methods run: r²SCAN+U) used 33 vCPU-minutes.", "A calculation may also rest on runs that weren't added for it."]}}